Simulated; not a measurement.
{"formula": "YAlSe3", "space_group": "Pm", "property": "Bader charges", "method": {"name": "r²SCAN+rVV10, with Bader's analysis of the density", "program": "our DFT code", "known_error": "In our tests on over 100 crystals, our DFT code's and VASP's mean charges of an element differed by 0.01 e in the median, and by about 0.3 e at most, in perchlorates, where our DFT code's match a calculation with all the electrons."}, "notes": ["Sites are numbered by element in the order of the structure's list, and are given only where an element's atoms differ by 0.05 e or more.", "A Bader charge is not an oxidation state: in a salt it's usually smaller, and in an alloy it also counts how the atoms share the space.", "Our own script averages the atoms' charges, and gives any maximum of the density on a bond between two like atoms of a non-metal or metalloid to those atoms.", "The remaining notes are on the crystal's structure and ground state.", "The gap in r²SCAN+rVV10 is typically 20 to 30% too narrow, by our tests."], "values": {"mean_charges_e": {"Y": 1.96, "Al": 2.22, "Se": -1.39}, "charges_of_unlike_sites_e": {"Se1": -1.42, "Se2": -1.48, "Se3": -1.48, "Se4": -1.32, "Se5": -1.34, "Se6": -1.33}, "mean_basin_volumes_Å3": {"Y": 15.2, "Al": 6.2, "Se": 38.2}}, "structure": {"cell": {"a": 7.236, "b": 3.883, "c": 9.793, "beta": 93.71}, "sites": [["Y", "1a", 0, 0, 0], ["Y", "1a", 0.3061, 0, 0.3614], ["Al", "1b", 0.0765, 0.5, 0.7204], ["Al", "1b", 0.7497, 0.5, 0.3478], ["Se", "1a", 0.2615, 0, 0.787], ["Se", "1a", 0.7037, 0, 0.2007], ["Se", "1b", 0.0466, 0.5, 0.4724], ["Se", "1b", 0.2189, 0.5, 0.1473], ["Se", "1b", 0.5251, 0.5, 0.506], ["Se", "1b", 0.8054, 0.5, 0.8431]], "relaxed_in": "r²SCAN+rVV10", "starting_structure": "a calculated one from the Alexandria database"}, "ground_state": {"method": "r²SCAN+rVV10", "program": "our DFT code", "energy_above_hull_meV_per_atom": 30, "magnetic_order": "none"}, "run_times": {"this_property": ["Our DFT code, r²SCAN+rVV10 single point with Bader charges (10 atoms, 140 k-points): 11 s on 16 vCPUs (AMD EPYC)."]}}